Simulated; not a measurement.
{"formula": "AgVO3", "space_group": "Cm", "property": "electric field gradients and quadrupole couplings", "method": {"name": "r²SCAN", "program": "dft", "known_error": "In our tests on 74 crystals, 83 quadrupole couplings of various elements lay typically 10% from the measured ones, and within 25% four times in five, though small ones can be far off."}, "notes": ["The gradients are for atoms at rest. Vzz is the tensor's principal value of largest size. A coupling is the size of eQVzz/h, for the isotope's tabulated quadrupole moment Q (Stone, IAEA, INDC(NDS)-0833, 2021). A site's number counts its element's sites in the structure's order.", "The remaining notes are on the crystal's structure and ground state.", "r²SCAN puts Cu's and Ag's filled d levels too high, so such a compound's gap is typically 0.8 to 1.5 eV too narrow, and can close."], "caution": "Some of these results are doubtful; see the notes after them.", "values": {"sites": {"Ag1": {"Vzz_1e21_V_per_m2": 7.63, "asymmetry": 0.44}, "Ag2": {"Vzz_1e21_V_per_m2": 7.12, "asymmetry": 0.48}, "Ag3": {"Vzz_1e21_V_per_m2": -6.62, "asymmetry": 0.38}, "Ag4": {"Vzz_1e21_V_per_m2": -3.84, "asymmetry": 0.66}, "V1": {"Vzz_1e21_V_per_m2": 4.28, "asymmetry": 0.71, "Vzz_axis": "at 27° to its shortest bond (to O)", "isotope": "51V", "quadrupole_coupling_size_MHz": 5.38, "highest_NQR_line_MHz": 1.09}, "V2": {"Vzz_1e21_V_per_m2": 3.22, "asymmetry": 0.01, "Vzz_axis": "at 68° to its shortest bond (to O)", "isotope": "51V", "quadrupole_coupling_size_MHz": 4.05, "highest_NQR_line_MHz": 0.868}, "V3": {"Vzz_1e21_V_per_m2": 3.73, "asymmetry": 0.12, "Vzz_axis": "at 26° to its shortest bond (to O)", "isotope": "51V", "quadrupole_coupling_size_MHz": 4.69, "highest_NQR_line_MHz": 1.0}, "V4": {"Vzz_1e21_V_per_m2": 4.11, "asymmetry": 0.57, "Vzz_axis": "at 25° to its shortest bond (to O)", "isotope": "51V", "quadrupole_coupling_size_MHz": 5.17, "highest_NQR_line_MHz": 1.07}, "O1": {"Vzz_1e21_V_per_m2": -2.8, "asymmetry": 0.39, "isotope": "17O", "quadrupole_coupling_size_MHz": 1.74, "highest_NQR_line_MHz": 0.506}, "O2": {"Vzz_1e21_V_per_m2": 4.7, "asymmetry": 0.59, "isotope": "17O", "quadrupole_coupling_size_MHz": 2.91, "highest_NQR_line_MHz": 0.824}, "O3": {"Vzz_1e21_V_per_m2": -2.17, "asymmetry": 0.2, "isotope": "17O", "quadrupole_coupling_size_MHz": 1.34, "highest_NQR_line_MHz": 0.399}, "O4": {"Vzz_1e21_V_per_m2": 4.45, "asymmetry": 0.08, "isotope": "17O", "quadrupole_coupling_size_MHz": 2.75, "highest_NQR_line_MHz": 0.825}, "O5": {"Vzz_1e21_V_per_m2": 3.64, "asymmetry": 0.77, "isotope": "17O", "quadrupole_coupling_size_MHz": 2.26, "highest_NQR_line_MHz": 0.619}, "O6": {"Vzz_1e21_V_per_m2": -2.54, "asymmetry": 0.28, "isotope": "17O", "quadrupole_coupling_size_MHz": 1.57, "highest_NQR_line_MHz": 0.465}, "O7": {"Vzz_1e21_V_per_m2": -2.66, "asymmetry": 0.29, "isotope": "17O", "quadrupole_coupling_size_MHz": 1.65, "highest_NQR_line_MHz": 0.486}, "O8": {"Vzz_1e21_V_per_m2": 4.53, "asymmetry": 0.82, "isotope": "17O", "quadrupole_coupling_size_MHz": 2.81, "highest_NQR_line_MHz": 0.765}, "O9": {"Vzz_1e21_V_per_m2": 4.43, "asymmetry": 0.12, "isotope": "17O", "quadrupole_coupling_size_MHz": 2.74, "highest_NQR_line_MHz": 0.821}, "O10": {"Vzz_1e21_V_per_m2": -3.64, "asymmetry": 0.9, "isotope": "17O", "quadrupole_coupling_size_MHz": 2.26, "highest_NQR_line_MHz": 0.606}, "O11": {"Vzz_1e21_V_per_m2": 4.82, "asymmetry": 0.78, "isotope": "17O", "quadrupole_coupling_size_MHz": 2.98, "highest_NQR_line_MHz": 0.818}, "O12": {"Vzz_1e21_V_per_m2": -2.45, "asymmetry": 0.44, "isotope": "17O", "quadrupole_coupling_size_MHz": 1.52, "highest_NQR_line_MHz": 0.439}}}, "structure": {"cell": {"a": 18.102, "b": 3.553, "c": 8.012, "beta": 104.64}, "sites": [["Ag", "2a", 0, 0, 0], ["Ag", "2a", 0.0988, 0, 0.7311], ["Ag", "2a", 0.2973, 0, 0.908], ["Ag", "2a", 0.5508, 0, 0.3697], ["V", "2a", 0.2293, 0, 0.4303], ["V", "2a", 0.4204, 0, 0.6383], ["V", "2a", 0.6772, 0, 0.0944], ["V", "2a", 0.8718, 0, 0.3021], ["O", "2a", 0.1427, 0, 0.4644], ["O", "2a", 0.2005, 0, 0.1529], ["O", "2a", 0.2894, 0, 0.6248], ["O", "2a", 0.3601, 0, 0.3651], ["O", "2a", 0.4278, 0, 0.8517], ["O", "2a", 0.5129, 0, 0.6302], ["O", "2a", 0.5851, 0, 0.104], ["O", "2a", 0.6711, 0, 0.8814], ["O", "2a", 0.7388, 0, 0.3607], ["O", "2a", 0.8125, 0, 0.1024], ["O", "2a", 0.8988, 0, 0.575], ["O", "2a", 0.9586, 0, 0.27]], "relaxed_in": "r²SCAN", "starting_structure": "a calculated one from the Materials Project"}, "ground_state": {"method": "r²SCAN", "program": "dft", "energy_above_hull_meV_per_atom": 0, "magnetic_order": "none"}, "notes_on_the_results": {"notes": ["By Löwdin's projections, V1's d orbitals hold 3.24 electrons, and dxy + dx²−y² − (dxz + dyz)/2 − dz² is +0.02, with z along the axis of Vzz; V3's d orbitals hold 3.24 electrons, and dxy + dx²−y² − (dxz + dyz)/2 − dz² is +0.01, with z along the axis of Vzz; V4's d orbitals hold 3.24 electrons, and dxy + dx²−y² − (dxz + dyz)/2 − dz² is 0.00, with z along the axis of Vzz. These counts move charge from anions to cations, so they compare only between sites with like neighbours, and to about 0.03 electron. A positive imbalance makes Vzz more positive, but uneven p orbitals, which aren't counted, often outweigh it.", "Where the asymmetry is near 1, Vzz's sign and axis say little."]}, "run_times": {"this_property": ["r²SCAN single point with electric field gradients (20 atoms, 192 k-points): 12 s on 16 vCPUs (AMD EPYC).", "r²SCAN single point (20 atoms, 192 k-points): 22 s on 16 vCPUs (AMD EPYC).", "Together these used 9.1 vCPU-minutes."]}}